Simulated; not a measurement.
{"material": "amorphous As₁₃Ge₁₃Se₇₄", "family": "infrared chalcogenide glasses", "design": {"base": "Se", "second": "As", "second_percent": 13, "third": "Ge", "third_percent": 13, "fourth": null, "fourth_percent": 0}, "nominal_atomic_percent": {"As": 13.0, "Ge": 13.0, "Se": 74.0}, "method": "One cell of this glass, which learned potentials quenched from the melt and DFT then relaxed. One cell's values scatter about the glass's. The melts were cooled under a load, which was chosen to bring six trial glasses near their measured densities. So fast a quench leaves more disorder than a real glass has, and the composition may really crystallise or unmix. VASP then calculated the cells in r²SCAN+rVV10 at one k-point, without spin. A cell counts as relaxed if no force is over 0.15 eV/Å. A learned potential proposes how the ions follow a strain or a field, and directions in which it slides are pinned. That can leave one cell's modulus a fifth too high. The moduli are Voigt's averages, an upper bound. Neighbours are counted within 0.4 Å of the sum of their covalent radii but not across four-membered rings, and their means are over the atoms. The mean bond length averages each kind of bond's median. The formation energy is from the elements' crystals and molecules, whose runs had their own cutoff and k-meshes, with no correction. The electrons' responses are plain r²SCAN's. The spectrum is of independent electrons on a finer mesh, with the empty bands raised by HSE06's shift. Tauc's line is fitted where α is 100,000 to 400,000 per cm. The index is at 1550 nm, from that spectrum alone. The index leaves out the defects' absorption, below the Tauc gap or under 0.25 eV in r²SCAN. A nearly gapless cell's index can be a fifth from the others'.", "check_against_measurements": {"summary": "Against measurements on chalcogenide films and glasses, this method's mean error, and its root-mean-square error in a change, were: density 3% low and 4% (32 cases, and 1 with no value); Young's modulus 14% low and 20% (32 cases); index 7% high and 11% (18 cases); dielectric constant κ 4% high and 24% (8 cases, and 2 with no value); Tauc gap 22% low and 29% (27 cases). Over amorphous materials of all sorts, they were 1% high and 2% for 50 bond lengths, and 1% high and 13% for 53 coordination numbers. Between like materials the Tauc gap did no better than predicting no change. There were too few cases to judge dielectric constant κ. No formation energy or thermal conductivity was compared.", "properties": {"density": {"bar": "met", "least_change_taken_as_resolved": "10%"}, "Young's modulus": {"bar": "missed, with an error in a change of 20%, against a bar of 13% and 44% for predicting no change", "least_change_taken_as_resolved": "22%"}, "refractive index": {"bar": "missed, with an error in a change of 11%, against a bar of 3.5% and 22% for predicting no change", "least_change_taken_as_resolved": "13%"}, "mean bond length": {"bar": "missed, with an error in a change of 2.7% among films, against a bar of 2% and 22% for predicting no change", "least_change_taken_as_resolved": "4%"}, "mean coordination number": {"bar": "missed, with an error in a change of 13% (15% among films), against a bar of 10% and 69% for predicting no change", "least_change_taken_as_resolved": "17%"}}, "failed": {"Tauc gap, between like materials": "an error in a change of 29%, against a bar of 9% and 24% for predicting no change"}}, "atoms_in_the_cell": {"As": 12, "Ge": 13, "Se": 72}, "density_g_per_cm3": 4.19, "youngs_modulus_gpa": 14.183, "mean_coordination": 2.392, "mean_bond_length_angstrom": 2.39, "formation_energy_ev_per_atom": -0.065, "static_dielectric_constant": 8.474, "refractive_index": 2.585, "tauc_gap_ev": 1.617, "bulk_modulus_gpa": 10.919, "shear_modulus_gpa": 5.525, "electronic_dielectric_constant": 6.54, "hse06_gap_between_levels_at_gamma_ev": 1.773, "failures": [], "structure_from_the_learned_potential": {"cubic_cell_side_angstrom": 14.415, "positions_angstrom": {"As": [[11.839, 8.527, 8.976], [0.346, 5.906, 8.789], [0.299, 7.204, 12.307], [8.511, 4.485, 8.66], [8.543, 10.313, 7.85], [6.499, 4.19, 5.05], [5.787, 7.688, 6.317], [1.97, 1.457, 3.379], [7.148, 9.586, 3.52], [11.504, 12.059, 0.373], [11.593, 1.492, 1.14], [0.605, 12.591, 5.914]], "Ge": [[6.105, 9.393, 0.41], [11.444, 1.725, 7.881], [7.843, 7.345, 13.287], [13.903, 13.697, 9.194], [2.047, 0.987, 10.755], [3.637, 5.64, 7.474], [5.864, 3.597, 1.661], [7.596, 7.512, 9.817], [2.476, 8.751, 0.423], [4.742, 2.548, 12.734], [5.141, 13.892, 11.547], [4.247, 14.13, 5.529], [0.01, 10.66, 0.434]], "Se": [[13.258, 9.077, 7.098], [11.813, 5.354, 3.431], [13.623, 6.383, 4.469], [0.482, 0.662, 12.518], [5.896, 5.892, 10.44], [13.057, 3.093, 6.697], [8.4, 1.322, 3.103], [2.448, 11.092, 5.53], [6.726, 9.64, 9.344], [9.445, 9.194, 4.199], [13.959, 13.152, 11.568], [0.633, 8.913, 1.927], [6.207, 0.717, 6.408], [2.079, 10.807, 13.679], [12.457, 4.899, 14.126], [8.405, 8.745, 0.69], [2.436, 6.87, 13.362], [6.981, 6.529, 4.567], [7.993, 12.622, 8.244], [7.409, 5.41, 1.697], [14.013, 1.336, 3.744], [5.987, 9.979, 5.587], [0.141, 5.12, 11.093], [0.399, 11.759, 8.203], [12.077, 7.911, 5.475], [10.506, 10.55, 9.261], [3.474, 7.21, 5.737], [12.351, 9.982, 13.906], [1.721, 4.276, 7.661], [2.474, 1.289, 5.721], [10.135, 11.15, 5.31], [3.984, 6.886, 9.542], [10.268, 4.431, 10.375], [2.205, 13.565, 2.752], [12.671, 5.041, 7.943], [4.497, 13.527, 3.237], [11.405, 6.271, 1.299], [0.649, 1.313, 8.876], [13.213, 9.679, 10.606], [9.308, 7.544, 11.452], [8.152, 5.075, 13.896], [11.85, 13.822, 8.025], [10.881, 13.378, 12.805], [7.011, 2.596, 11.971], [4.58, 3.741, 3.632], [9.548, 4.059, 6.532], [13.733, 11.144, 4.468], [3.263, 13.45, 10.205], [8.785, 6.768, 7.931], [10.864, 2.175, 10.152], [8.653, 13.095, 13.511], [7.083, 1.564, 1.186], [13.644, 2.544, 1.735], [5.705, 8.253, 12.775], [8.044, 11.53, 11.775], [7.667, 13.335, 5.971], [5.72, 11.637, 11.962], [11.193, 2.953, 13.681], [9.472, 1.715, 6.528], [10.338, 2.616, 2.886], [3.834, 12.294, 6.976], [3.25, 3.019, 10.944], [6.115, 11.774, 0.73], [11.749, 12.278, 3.999], [6.661, 0.892, 10.376], [4.198, 4.059, 0.019], [5.464, 4.101, 7.228], [4.446, 0.383, 13.608], [4.392, 8.534, 1.857], [7.51, 11.816, 2.683], [0.94, 8.762, 10.585], [13.736, 12.874, 0.947]]}}, "structure_relaxed_by_dft": {"cubic_cell_side_angstrom": 14.396, "positions_angstrom": {"As": [[11.689, 8.442, 9.004], [0.45, 5.776, 8.85], [0.257, 7.172, 12.357], [8.566, 4.576, 8.599], [8.363, 10.32, 7.923], [6.632, 4.308, 5.024], [5.714, 7.617, 6.28], [2.173, 1.346, 3.088], [7.061, 9.825, 3.684], [11.316, 12.229, 0.256], [11.925, 1.562, 0.855], [0.511, 12.488, 5.949]], "Ge": [[6.074, 9.435, 0.552], [11.357, 1.732, 7.927], [7.772, 7.302, 13.386], [13.803, 13.611, 9.277], [2.029, 0.871, 10.852], [3.648, 5.565, 7.488], [6.168, 3.291, 1.622], [7.507, 7.557, 9.888], [2.394, 8.805, 0.472], [4.809, 2.582, 12.719], [5.112, 13.848, 11.636], [4.237, 13.983, 5.318], [14.273, 10.704, 0.526]], "Se": [[13.033, 9.062, 7.096], [11.896, 5.219, 3.361], [13.574, 6.339, 4.487], [0.514, 0.446, 12.639], [5.877, 5.878, 10.491], [13.1, 2.941, 6.784], [8.809, 0.917, 2.854], [2.395, 11.011, 5.654], [6.542, 9.643, 9.421], [9.374, 9.386, 4.318], [14.128, 12.899, 11.587], [0.517, 8.898, 1.95], [6.245, 0.645, 6.023], [1.92, 10.827, 13.68], [12.284, 5.199, 13.946], [8.26, 8.508, 0.954], [2.427, 6.898, 13.414], [6.72, 6.65, 4.328], [7.878, 12.648, 8.308], [7.986, 4.84, 1.66], [14.353, 2.144, 3.538], [5.865, 9.984, 5.748], [0.118, 5.058, 11.153], [0.279, 11.675, 8.243], [11.914, 7.749, 5.52], [10.395, 10.498, 9.273], [3.348, 7.152, 5.784], [12.142, 10.028, 14.114], [1.818, 4.102, 7.772], [2.581, 1.292, 5.48], [10.199, 11.216, 5.515], [3.966, 6.839, 9.544], [10.222, 4.604, 10.387], [1.824, 13.388, 2.824], [12.783, 4.984, 7.868], [4.168, 13.079, 3.09], [11.288, 6.334, 1.346], [0.627, 1.219, 8.963], [12.972, 9.559, 10.76], [9.227, 7.648, 11.533], [8.253, 4.988, 13.741], [11.642, 13.798, 8.278], [11.127, 13.36, 12.469], [7.009, 2.561, 11.757], [4.878, 3.45, 3.599], [9.754, 4.227, 6.496], [13.634, 11.065, 4.438], [3.238, 13.273, 10.362], [8.656, 6.898, 7.924], [10.68, 2.287, 10.129], [8.834, 13.727, 12.691], [7.249, 1.174, 1.103], [13.935, 2.789, 1.319], [5.658, 8.284, 12.892], [8.124, 11.808, 11.418], [7.812, 13.278, 5.931], [5.928, 11.661, 12.175], [11.204, 3.151, 13.546], [9.49, 1.886, 6.433], [10.685, 2.326, 2.792], [3.743, 12.366, 6.999], [3.178, 2.954, 11.031], [6.393, 11.812, 0.603], [11.703, 12.32, 4.078], [6.401, 0.882, 10.226], [4.507, 4.085, 0.096], [5.532, 4.12, 7.156], [4.538, 0.442, 13.698], [4.265, 8.779, 1.978], [7.118, 12.097, 3.028], [0.765, 8.754, 10.612], [13.524, 12.923, 1.033]]}}, "run_times": ["melt and quench on a learned NEP in LAMMPS, and an anneal on PET-MAD-S 1.6, 6 runs (97 to 103 atoms): 1,355 to 1,510 s each on 4 vCPUs (AMD EPYC).", "r²SCAN+rVV10 relaxation in VASP, 6 runs (97 to 103 atoms): 477 to 3,151 s each on 16 vCPUs (AMD EPYC, Intel Xeon).", "r²SCAN response to a field in VASP, 4 runs (97 to 103 atoms): 1,748 to 3,655 s each on 16 vCPUs (AMD EPYC).", "r²SCAN+rVV10 force constants in VASP, 4 runs (97 to 103 atoms): 360 to 861 s each on 16 vCPUs (AMD EPYC, Intel Xeon).", "r²SCAN+rVV10 elastic constants in VASP, 6 runs (97 to 103 atoms): 619 to 3,198 s each on 16 vCPUs (AMD EPYC, Intel Xeon).", "HSE06 levels in VASP, 4 runs (97 to 103 atoms): 188 to 339 s each on 16 vCPUs (AMD EPYC).", "r²SCAN optical spectrum in VASP, 4 runs (97 to 103 atoms): 349 to 717 s each on 16 vCPUs (AMD EPYC, Intel Xeon)."]}